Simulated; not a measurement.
{"reaction": "[TiO(OH)₄]²⁻ + C₂H₂O₄ ⇌ [TiO(C₂O₄)(OH)₂]²⁻ + 2 H₂O", "what": "Exchange of hydroxide, oxide or water for C₂H₂O₄, to give Ti(IV) with 1 × oxalate, at a net charge of −2", "ligand": {"name": "oxalate", "as_a_neutral_molecule": "C₂H₂O₄", "SMILES_without_its_movable_protons,_and_with_its_donors_numbered": "[O-:1]C(=[O:2])C([O-:3])=[O:4]"}, "about": "An equilibrium in water at 25 °C and infinite dilution, of the sort that decides what wet etches, cleans and polishes dissolve and keep in solution. A complex here has one central atom, and is given in its lowest form found, with whatever number of bound waters that has. Ions and ligands are crossed to fill series, so many of these species would really precipitate, polymerise or react further, or form too slowly to be seen, and none of that is considered.", "series": ["Exchange of hydroxide, oxide or water for C₂H₂O₄, to give M(IV) with 1 × oxalate, at a net charge of −2", "Exchange of hydroxide, oxide or water for L, with a charge of 0, to give Ti(IV) with 1 × L, at a net charge of −2", "Exchange of hydroxide, oxide or water for C₂H₂O₄, to give Ti(IV) with n × oxalate, at a net charge of −2", "Exchange of hydroxide, oxide or water for C₂H₂O₄, to give Ti(IV) with 1 × oxalate, at a net charge of q"], "method": {"solvent": "There are two models of the water, both inside a continuum. The fuller one gives each solute 12 explicit outer waters, beyond any that are bound to its centre. The other has no outer waters. The continuum has no hydrogen bonds, and hydrates small or highly charged ions too weakly, so without outer waters a reaction that neutralises charge is often too favourable by many powers of ten.", "structures": "The learned potential OrbMol-v2, with a cheap continuum and corrections from DFT, searched the number of bound waters, the donors, the protons' places, the shape and the conformation. The lowest forms were then relaxed in B3LYP-D4 by PySCF, in C-PCM water with SMD's radii, with def2-SVP on H to F, def2-TZVP on heavier atoms (less the main groups' f functions), and diffuse functions on N, chalcogens and halogens. They were ranked by their free energy in ωB97M-V, the main method, less 8 kJ/mol for each bound water, which is our estimate of its gain from outer waters. The lowest was given outer waters, as were any close second and any likely form with one or two more bound waters, which may last only among outer ones. The lowest of those was then taken, by that method and the potential's vibrations, or by DFT's own where those were in doubt. It's used in every method. The model with no outer waters uses the form from which that cluster was begun, which needn't be its own lowest. Except under its clusters, a species is described below as it is with no outer waters.", "outer_waters": "The learned potential searched about 250 arrangements of the outer waters on that form, and B3LYP-D4 relaxed the whole of the likeliest cluster in which the solute keeps its protons and ligands. Its vibrations are from one-sided differences of DFT's forces, less the potential's estimate of their anharmonic error. A solute X has the chemical potential of X(H₂O)₁₂, less that of (H₂O)₁₂ at a twelfth of the liquid's concentration. One minimum so stands for the liquid's many arrangements. Bound waters may come off as it relaxes, which leaves more than 12 outer ones, and those further ones are subtracted at water's own chemical potential. The solute's conformation isn't searched again among the waters, so it may keep an inner hydrogen bond that they would really open. A free ligand, or an ion with only water's ligands, usually has the mean of two or three independent searches. Any CCSD(T) value with outer waters is ωB97M-V's, plus what CCSD(T) changes in the reaction without them, in which each proton is for this counted as H₃O⁺ less H₂O. There is none if a species has another form among the waters.", "free_energies": "All methods share the terms for nuclear motion: a rigid rotor with B3LYP-D4's unscaled harmonic vibrations, from differences of its forces, with Grimme's free-rotor entropy for modes under about 100 cm⁻¹. Small imaginary wavenumbers, which waters' nearly free turns often give, count as real. The terms include the spin's multiplicity and the symmetry number, which for a complex and its clusters is that of its donors on the nearest ideal polyhedron, halved if it's chiral and its ligand isn't. A linear complex has the whole molecule's, if that is larger. Other forms, conformers and orbital degeneracy aren't counted. Solutes are at 1 mol/L, and water is the pure liquid.", "stand_ins": "So it searched again, with a closed-shell element standing in for the centre, for the forms and outer waters of [TiO(OH)₄]²⁻, and for the forms and outer waters of [TiO(C₂O₄)(OH)₂]²⁻. DFT relaxed both results with the real element, and the second was taken if it was clearly lower or a new form.", "energies": "Final energies are single points by PySCF, in the def2-TZVPD basis with density fitting, in SMD's continuum of water at 25 °C, with SMD18's radii for Br and I and at least 2 Å for each metal. Elements past Kr have def2's scalar-relativistic core potentials, and there is no other relativity, no spin–orbit coupling and no counterpoise correction. The second continuum is C-PCM, with 1.2 times the van der Waals radii (1.32 Å for H, and at least 2.4 Å for metals) and no surface tensions. The values in a vacuum are on the same structures. There most ions with two or more negative charges don't bind their last electrons, which only the basis holds in. CCSD(T) is a composite estimate of its basis limit in a vacuum, with ωB97M-V's solvation energy added: Hartree–Fock in quadruple zeta, MP2's correlation extrapolated from triple and quadruple zeta (both by PySCF), and Psi4's DLPNO-CCSD(T) less its local MP2 in triple zeta, with its normal cut-offs, but for a tight one on pairs and looser ones on triples. The bases are jun-cc-pV(n+d)Z for H, B to F and Al to Cl, cc-pwCVnZ for the d block, and aug-cc-pwCVnZ less its highest diffuse shell for the heavier p block, with core potentials from Cu on. The d block's outer cores and the heavier p block's d shells are correlated, and other cores are frozen. On 14 small reactions of ours, the local approximation was 0.014 eV (0.6% of their mean size) from canonical CCSD(T) on average, and at most 0.04 eV (3%), and bound every complex a little too weakly. The local approximation can err more for a metal's oxo ions than for other species. On seven such reactions it was within 0.04 eV of canonical CCSD(T) for four, and off by 1.0, 2.2 and 2.3 powers of ten for the rest, the last being for HMnO₄'s pKa with no outer waters, which it puts at −2.0 against the canonical −4.3 (about 50% off).", "water": "With outer waters, a water molecule's chemical potential is the step from (H₂O)₁₂ to (H₂O)₁₃, by the means of about 16 searches of each. Without them, it's that of one molecule in the continuum, at 55.34 mol/L.", "properties": "Charges, spins and Wiberg's bond orders are of ωB97M-V's orbitals in SMD, in intrinsic atomic orbitals that are built on the free atoms' Hartree–Fock orbitals. The frontier levels are that calculation's too, where the lowest empty one is often a diffuse state, and the dipole is about the centre of mass.", "tests": "Of 464 species that were searched again with twice the starts, 13 came out over 14 kJ/mol lower with outer waters, which is 2.5 powers of ten in a constant, and 13 as much higher. The largest fall was 25 kJ/mol. Of 925 searches of outer waters on ions that had several, 1 ended over 25 kJ/mol above their middle one, or the lower of two. Such a stray is left out, but wouldn't be noticed in a complex with a ligand, which nearly always has only one. In 189 reactions with no outer waters, ωB97M-V/def2-QZVPPD was 2.9 kJ/mol from the main method on average (4.2% of their free energies' mean size). In 189 reactions with no outer waters, ωB97M-V by Psi4 was 0.9 kJ/mol from the main method on average (1.3% of their free energies' mean size).", "runs": "The runs below include those on rival forms, whose warnings needn't apply to the forms that are used."}, "results": [{"model": "with 12 outer waters", "equation": "[TiO(OH)₄]²⁻ + C₂H₂O₄ ⇌ [TiO(C₂O₄)(OH)₂]²⁻ + 2 H₂O", "known_error": "We found too few measured constants of this sort to check it. As a rough guide, this is the check of our binding constants. Against 553 binding constants that were measured, or follow from measured constants, ωB97M-V's values with 12 outer waters were 2.5 powers of ten off on average (50% of their mean size), with a mean error of +1.8.", "scatter": "Independent searches of one solute's outer waters scatter by about 6 kJ/mol, which here is a standard deviation of about 1.4 in the value.", "log₁₀ K of exchange": {"ωB97M-V": 17.4, "PBE0-D3(BJ)": 18.5, "r²SCAN-D4": 16.3, "CCSD(T)": 18.0}, "agreement": "The 4 methods agree in sign, and span 2.2, or 13% of ωB97M-V's value. They share the structures and the model of the water, whose errors aren't in that spread."}, {"model": "with no outer waters", "equation": "[TiO(OH)₄]²⁻ + C₂H₂O₄ ⇌ [TiO(C₂O₄)(OH)₂]²⁻ + 2 H₂O", "known_error": "We found too few measured constants of this sort to check it. As a rough guide, this is the check of our binding constants. Against 553 binding constants that were measured, or follow from measured constants, ωB97M-V's values with no outer waters were 9.3 powers of ten off on average (185% of their mean size), with a mean error of +9.3.", "log₁₀ K of exchange": {"ωB97M-V": 27.4, "PBE0-D3(BJ)": 28.4, "r²SCAN-D4": 27.5, "LC-ωPBE-D3(BJ)": 28.8, "CCSD(T)": 28.1}, "agreement": "The 5 methods agree in sign, and span 1.4, or 5% of ωB97M-V's value. They share the structures and the model of the water, whose errors aren't in that spread.", "in_another_continuum": {"ωB97M-V in C-PCM": 30.9}}], "free_energy's_parts_kJ_per_mol": {"ωB97M-V energy in a vacuum": -265.8, "ωB97M-V SMD solvation": 123.6, "B3LYP-D4 nuclear motion, with spin and symmetry": -14.5, "total with no outer waters": -156.7, "ωB97M-V change to the model with outer waters": 57.6, "total with 12 outer waters": -99.1}, "species": [{"species": "[TiO(OH)₄]²⁻", "spin": "singlet", "coordination_number": 5, "shape": "distorted square pyramidal", "bonds_to_the_centre": [{"donor": "O", "B3LYP-D4_lengths_Å": [1.699], "ωB97M-V_bond_orders": [1.61]}, {"donor": "OH", "B3LYP-D4_lengths_Å": [1.986, 1.986, 1.986, 1.987], "ωB97M-V_bond_orders": [0.59, 0.59, 0.59, 0.59]}], "ωB97M-V_charges_e": {"Ti": 1.4, "OH, on average": -0.62, "O": -0.92}, "most_positive_proton": {"on": "O", "ωB97M-V_charge_e": 0.368, "B3LYP-D4_bond_length_Å": 0.968}, "ωB97M-V_levels_eV": {"highest filled": -9.568, "lowest empty": 0.931}, "ωB97M-V_dipole_D": 0.62, "ωB97M-V_SMD_solvation_energy_kJ_per_mol": -952.8, "CCSD_T1_diagnostic": 0.0246, "B3LYP-D4_zero_point_energy_kJ_per_mol": 137.0, "symmetry_number": 4, "searched": {"relaxations by the learned potential": 528, "constitutions ranked by DFT": 25, "forms that DFT began to relax": 16}, "other_forms": [{"form": "[Ti(OH)₆]²⁻", "spin": "singlet", "shape": "octahedral", "donors": {"OH": 6}, "free_energy_above_it_with_no_outer_waters_kJ_per_mol": {"ωB97M-V": 21.9, "PBE0-D3(BJ)": 25.0, "r²SCAN-D4": 15.3, "LC-ωPBE-D3(BJ)": 30.5}}, {"form": "[TiO₂(OH)₂]²⁻", "spin": "singlet", "shape": "tetrahedral", "donors": {"OH": 2, "O": 2}, "free_energy_above_it_with_no_outer_waters_kJ_per_mol": {"ωB97M-V": 20.9, "PBE0-D3(BJ)": 13.7, "r²SCAN-D4": 19.2, "LC-ωPBE-D3(BJ)": 15.7}}], "forms_compared_with_outer_waters": {"about": "Each is from its own search, and as DFT left it. Their free energies are by ωB97M-V and the learned potential's vibrations, and are unsure by about 10 kJ/mol. ", "forms": [{"form": "[TiO(OH)₄]²⁻", "spin": "singlet", "shape": "square pyramidal", "donors": {"OH": 4, "O": 1}, "free_energy_kJ_per_mol": 0}, {"form": "[Ti(OH)₆]²⁻", "spin": "singlet", "shape": "octahedral", "donors": {"OH": 6}, "free_energy_kJ_per_mol": 19}]}, "its_clusters_with_outer_waters": [{"hydrogen_bonds_given_to_the_outer_waters": 1, "hydrogen_bonds_taken_from_them": 8, "ωB97M-V_charge_on_them_e": -0.67, "B3LYP-D4_bonds_to_the_centre_Å": {"O": [1.688], "OH": [1.976, 1.983, 1.992, 2.008]}, "ωB97M-V_chemical_potential_less_that_with_no_outer_waters_kJ_per_mol": -42.1}, {"hydrogen_bonds_given_to_the_outer_waters": 4, "hydrogen_bonds_taken_from_them": 10, "ωB97M-V_charge_on_them_e": -0.76, "B3LYP-D4_bonds_to_the_centre_Å": {"O": [1.701], "OH": [1.979, 1.98, 1.982, 1.982]}, "ωB97M-V_chemical_potential_less_that_with_no_outer_waters_kJ_per_mol": -54.4}]}, {"species": "C₂H₂O₄", "spin": "singlet", "the_ligands'_movable_protons_are_on": {"carboxyl O": 2}, "most_positive_proton": {"on": "O", "ωB97M-V_charge_e": 0.444, "B3LYP-D4_bond_length_Å": 0.978}, "ωB97M-V_most_negative_donor's_charge_e": -0.55, "ωB97M-V_levels_eV": {"highest filled": -10.83, "lowest empty": 0.26}, "ωB97M-V_dipole_D": 4.28, "ωB97M-V_SMD_solvation_energy_kJ_per_mol": -45.9, "CCSD_T1_diagnostic": 0.0162, "B3LYP-D4_zero_point_energy_kJ_per_mol": 126.8, "symmetry_number": 1, "searched": {"relaxations by the learned potential": 176, "constitutions ranked by DFT": 1, "forms that DFT began to relax": 4}, "its_clusters_with_outer_waters": [{"hydrogen_bonds_given_to_the_outer_waters": 2, "hydrogen_bonds_taken_from_them": 3, "ωB97M-V_charge_on_them_e": 0.19, "ωB97M-V_chemical_potential_less_that_with_no_outer_waters_kJ_per_mol": -1.9}, {"hydrogen_bonds_given_to_the_outer_waters": 2, "hydrogen_bonds_taken_from_them": 2, "ωB97M-V_charge_on_them_e": 0.16, "ωB97M-V_chemical_potential_less_that_with_no_outer_waters_kJ_per_mol": -6.9}, {"hydrogen_bonds_given_to_the_outer_waters": 2, "hydrogen_bonds_taken_from_them": 4, "ωB97M-V_charge_on_them_e": 0.23, "ωB97M-V_chemical_potential_less_that_with_no_outer_waters_kJ_per_mol": -8.8}]}, {"species": "[TiO(C₂O₄)(OH)₂]²⁻", "spin": "singlet", "coordination_number": 5, "shape": "distorted square pyramidal", "bonds_to_the_centre": [{"donor": "carboxyl O of C₂O₄", "B3LYP-D4_lengths_Å": [2.105, 2.123], "ωB97M-V_bond_orders": [0.37, 0.36]}, {"donor": "O", "B3LYP-D4_lengths_Å": [1.669], "ωB97M-V_bond_orders": [1.77]}, {"donor": "OH", "B3LYP-D4_lengths_Å": [1.9, 1.918], "ωB97M-V_bond_orders": [0.77, 0.71]}], "ωB97M-V_charges_e": {"Ti": 1.39, "C₂O₄": -1.52, "OH, on average": -0.53, "O": -0.81}, "most_positive_proton": {"on": "O", "ωB97M-V_charge_e": 0.391, "B3LYP-D4_bond_length_Å": 0.968}, "ωB97M-V_levels_eV": {"highest filled": -9.718, "lowest empty": 0.896}, "ωB97M-V_dipole_D": 3.66, "ωB97M-V_SMD_solvation_energy_kJ_per_mol": -813.4, "CCSD_T1_diagnostic": 0.0238, "B3LYP-D4_zero_point_energy_kJ_per_mol": 140.9, "symmetry_number": 1, "searched": {"relaxations by the learned potential": 1320, "constitutions ranked by DFT": 118, "forms that DFT began to relax": 25}, "other_forms": [{"form": "[Ti(C₂O₄)(OH)₄]²⁻", "spin": "singlet", "shape": "octahedral", "donors": {"carboxyl O of C₂O₄": 2, "OH": 4}, "free_energy_above_it_with_no_outer_waters_kJ_per_mol": {"ωB97M-V": 12.1, "PBE0-D3(BJ)": 15.3, "r²SCAN-D4": 5.1, "LC-ωPBE-D3(BJ)": 20.3}}, {"form": "[TiO(C₂O₄)(OH)₂(H₂O)]²⁻", "spin": "singlet", "shape": "octahedral", "donors": {"carboxyl O of C₂O₄": 2, "O": 1, "OH": 2, "H₂O": 1}, "free_energy_above_it_with_no_outer_waters_kJ_per_mol": {"ωB97M-V": 19.4, "PBE0-D3(BJ)": 25.5, "r²SCAN-D4": 19.2, "LC-ωPBE-D3(BJ)": 24.5}}], "B3LYP-D4_harmonic_wavenumbers_cm⁻¹": "41 67 104 115 131 201 216 223 233 238 266 336 349 489 509 521 550 577 588 608 775 859 904 918 1319 1429 1673 1688 3811 3819", "B3LYP-D4_atoms_Å": "Ti 0.000 0.000 0.000; O -1.084 0.123 1.821; C -1.576 1.244 2.194; O -2.190 1.462 3.242; C -1.330 2.386 1.159; O -0.678 1.989 0.129; O -1.743 3.529 1.365; O -0.031 0.194 -1.890; O 1.586 0.074 0.514; O -0.553 -1.837 -0.019; H 0.793 0.367 -2.367; H -0.492 -2.336 0.808", "forms_compared_with_outer_waters": {"about": "Each is from its own search, and as DFT left it. Their free energies are by ωB97M-V and the learned potential's vibrations, and are unsure by about 10 kJ/mol. ", "forms": [{"form": "[TiO(C₂O₄)(OH)₂]²⁻", "spin": "singlet", "shape": "square pyramidal", "donors": {"carboxyl O of C₂O₄": 2, "OH": 2, "O": 1}, "free_energy_kJ_per_mol": 0}, {"form": "[Ti(C₂O₄)(OH)₄]²⁻", "spin": "singlet", "shape": "octahedral", "donors": {"carboxyl O of C₂O₄": 2, "OH": 4}, "free_energy_kJ_per_mol": 13}]}, "its_clusters_with_outer_waters": [{"hydrogen_bonds_given_to_the_outer_waters": 2, "hydrogen_bonds_taken_from_them": 9, "ωB97M-V_charge_on_them_e": -0.5, "B3LYP-D4_bonds_to_the_centre_Å": {"carboxyl O of C₂O₄": [2.076, 2.117], "O": [1.691], "OH": [1.878, 1.924]}, "ωB97M-V_chemical_potential_less_that_with_no_outer_waters_kJ_per_mol": -14.6}], "the_first_cluster's_B3LYP-D4_atoms_Å": "Ti 0.000 0.000 0.000; O -0.515 -0.142 2.006; C -0.637 0.912 2.725; O -0.872 0.946 3.934; C -0.457 2.224 1.906; O -0.234 1.996 0.667; O -0.529 3.333 2.440; O -0.633 0.686 -1.683; O 1.687 -0.105 -0.059; O -0.639 -1.745 -0.269; H -0.366 1.602 -1.894; H -1.620 -1.871 -0.258; O 0.434 -3.079 -2.310; H -0.008 -2.664 -1.515; H 0.102 -3.987 -2.365; O -0.121 -0.836 -3.862; H 0.050 -1.716 -3.455; H -0.304 -0.255 -3.075; O 2.926 -1.944 -1.718; H 2.155 -2.507 -1.947; H 2.546 -1.298 -1.076; O 0.561 3.366 -1.681; H 0.298 3.153 -0.763; H 1.400 2.859 -1.802; O -0.855 4.028 5.119; H -0.746 3.720 4.191; H -0.755 4.990 5.069; O -3.260 0.150 -2.202; H -2.326 0.410 -1.998; H -3.196 -0.253 -3.098; O 2.795 1.728 -1.862; H 2.759 1.170 -2.672; H 2.458 1.118 -1.165; O 2.935 1.417 1.906; H 2.484 0.882 1.211; H 2.500 2.281 1.861; O 2.642 -0.208 -3.895; H 1.677 -0.349 -4.023; H 2.861 -0.863 -3.191; O -3.403 -1.854 -0.370; H -3.768 -2.649 -0.787; H -3.440 -1.151 -1.073; O -2.729 -1.063 -4.679; H -2.874 -0.496 -5.451; H -1.759 -0.989 -4.484; O -1.144 -1.527 5.190; H -1.044 -0.649 4.752; H -1.233 -1.321 6.132"}], "run_times": ["a search by a learned potential (OrbMol-v2, with a cheap continuum), with single points by B3LYP-D4 in C-PCM water in PySCF, 3 runs (3 to 13 atoms): 18 to 83 s each on 8 vCPUs (AMD EPYC).", "relaxation of the likeliest forms by B3LYP-D4 in C-PCM water, in PySCF, 8 runs (13 to 21 atoms): 86 to 788 s each on 8 vCPUs (AMD EPYC, Intel Xeon).", "a search by a learned potential (OrbMol-v2, with a cheap continuum), with single points and forces by B3LYP-D4 in C-PCM water in PySCF (16 atoms): 226 s on 8 vCPUs (AMD EPYC).", "a search by a learned potential (OrbMol-v2, with a cheap continuum and a closed-shell stand-in for the centre), with single points by B3LYP-D4 in C-PCM water in PySCF (13 atoms): 100 s on 8 vCPUs (Intel Xeon).", "a search by a learned potential (OrbMol-v2, with a cheap continuum and a closed-shell stand-in for the centre), with single points and forces by B3LYP-D4 in C-PCM water in PySCF (16 atoms): 218 s on 8 vCPUs (AMD EPYC).", "relaxation of the likeliest forms by B3LYP-D4 in C-PCM water, in PySCF, 2 runs (3 to 8 atoms): 17 to 76 s each on 4 vCPUs (AMD EPYC).", "vibrations by B3LYP-D4 in C-PCM water, in PySCF, 4 runs (3 to 10 atoms): 5 to 198 s each on 4 vCPUs (AMD EPYC).", "def2-TZVPD single points in PySCF, in four functionals in SMD water, and in ωB97M-V also in C-PCM and a vacuum, 13 runs (3 to 15 atoms): 11 to 852 s each on 4 vCPUs (AMD EPYC).", "vibrations by B3LYP-D4 in C-PCM water, in PySCF, 4 runs (12 to 15 atoms): 133 to 248 s each on 16 vCPUs (AMD EPYC, Intel Xeon).", "a search for forms with more bound waters by a learned potential (OrbMol-v2, with a cheap continuum), with single points by B3LYP-D4 in C-PCM water in PySCF, 2 runs (16 to 18 atoms): 36 to 48 s each on 8 vCPUs (AMD EPYC).", "a search of outer waters by a learned potential (OrbMol-v2, with a cheap continuum), 9 runs (44 to 51 atoms): 619 to 930 s each on 32 vCPUs (AMD EPYC, Intel Xeon).", "relaxation with outer waters by B3LYP-D4 in C-PCM water, in PySCF, 15 runs (44 to 51 atoms): 292 to 1,557 s each on 16 vCPUs (AMD EPYC, Intel Xeon).", "a search of outer waters by a learned potential (OrbMol-v2, with a cheap continuum), with a closed-shell stand-in for the centre, 6 runs (46 to 51 atoms): 797 to 1,473 s each on 32 vCPUs (AMD EPYC, Intel Xeon).", "def2-TZVPD single points in PySCF, in three functionals in SMD water, 8 runs (44 to 49 atoms): 649 to 1,946 s each on 16 vCPUs (AMD EPYC, Intel Xeon).", "vibrations with outer waters by B3LYP-D4 in C-PCM water, in PySCF, 9 runs (44 to 48 atoms): 971 to 2,197 s each on 32 vCPUs (AMD EPYC, Intel Xeon).", "a search by a learned potential (OrbMol-v2, with a cheap continuum), with single points by B3LYP-D4 in C-PCM water in PySCF (18 atoms): 225 s on 16 vCPUs (AMD EPYC).", "a search by a learned potential (OrbMol-v2, with a cheap continuum), with single points and forces by B3LYP-D4 in C-PCM water in PySCF, 2 runs (21 atoms): 384 to 470 s each on 16 vCPUs (AMD EPYC, Intel Xeon).", "a search by a learned potential (OrbMol-v2, with a cheap continuum and a closed-shell stand-in for the centre), with single points by B3LYP-D4 in C-PCM water in PySCF (21 atoms): 223 s on 16 vCPUs (AMD EPYC).", "a search by a learned potential (OrbMol-v2, with a cheap continuum and a closed-shell stand-in for the centre), with single points and forces by B3LYP-D4 in C-PCM water in PySCF, 2 runs (21 atoms): 216 to 686 s each on 16 vCPUs (AMD EPYC, Intel Xeon).", "def2-TZVPD single points in PySCF, in three functionals in SMD water (51 atoms): 895 s on 32 vCPUs (Intel Xeon)."]}